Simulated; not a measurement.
{"formula": "Pt2ZrGa", "space_group": "Cmcm", "property": "dilute substitutional solute", "of": {"solute": "Cu"}, "method": {"name": "r²SCAN supercell, relaxed in a fixed cell and corrected for its strain", "program": "dft", "known_error": "In pure non-magnetic metals, plain r²SCAN missed 22 measured heats of solution by 0.13 eV on average and up to 0.5, 32 changes of volume by 0.6 Å³ and up to 3.8, with transition metals' the worst, and 18 bindings with a vacancy by 0.07 eV and up to 0.2, and all three heats at saturation were 0.3 to 0.7 eV too high; no compound was checked."}, "notes": ["One atom of Cu took the place of one of Ga or Pt or Zr in a supercell of 48 atoms that repeats every 10.3 Å, and the atoms were relaxed in the fixed cell. Each of three unlike sites was calculated.", "The values leave out spin–orbit coupling."], "structure": {"cell": {"a": 3.653, "b": 10.254, "c": 7.146}, "sites": [["Pt", "8f", 0, 0.1296, 0.0492], ["Zr", "4c", 0, 0.4543, 0.25], ["Ga", "4c", 0, 0.7358, 0.25]], "relaxed_in": "r²SCAN", "starting_structure": "a calculated one from the Alexandria database"}, "values": {"replaces": "Ga", "heat_of_solution_from_its_element_eV": 0.32, "chemical_potential_of_the_replaced_atom_for_that_heat_from_its_element_eV": -0.72, "heat_of_solution_at_saturation_eV": 0.42, "change_of_volume_Å3_per_solute_atom": -2.4}, "ground_state": {"method": "r²SCAN", "program": "dft", "energy_above_hull_meV_per_atom": 34, "magnetic_order": "none"}, "notes_on_the_results": {"notes": ["Its heat of solution on Ga is 0.32 eV, counted from fcc Cu (space group Fm-3m). That is for the growth of the host that favours the solute most, with a chemical potential, counted from the element at 0 K, of −0.72 eV for Ga, in equilibrium with solid ZrPt₃ from the Materials Project and solid ZrPtGa from the Materials Project. The heat would be 0.42 eV on Pt and 0.96 eV on Zr, in the growth that favours each. So those differences needn't be site preferences. The Cu prefers the site of Ga to that of Pt by 0.10 eV where the host is grown poorest in Ga or Zr, and the site of Pt to that of Ga by 0.19 eV where it is poorest in Pt. At saturation the heat on Ga is 0.42 eV, with chemical potentials, counted from the elements at 0 K, of 0.00 eV for Cu and −0.63 eV for Ga, in equilibrium with solid ZrPt₂Cu from Alexandria. That heat depends on how stable solid ZrPt₂Cu really is, for which only a predicted structure was used. The higher the heat at saturation, the less dissolves.", "With the Cu on Ga, relaxing moves the nearest atoms: 6 Pt by 0.02 Å outwards on average; 3 Zr by 0.12 Å inwards on average. The Cu ends 0.06 Å off the site, and as nearest neighbours has 6 Pt at 2.55 to 2.60 Å and 3 Zr at 2.76 Å. By the cell's stress and the host's bulk modulus, each atom of Cu would shrink the crystal by 2.4 Å³, or 14% of a mean atom's volume. The Cu has next to no moment.", "On Pt the Cu would change the volume by −2.1 Å³, and has 3 Ga at 2.52 Å, 2 Pt at 2.65 to 2.77 Å and 4 Zr at 3.00 Å. On Zr it would change the volume by −5.4 Å³, and has 3 Ga at 2.54 to 2.80 Å and 8 Pt at 2.94 to 2.97 Å.", "No site between the atoms was calculated. Each cell was relaxed again after the Cu had been pushed 0.3 Å off its place, so that no symmetry could hold it. That gained no more than 0.02 eV. A lower form may still have been missed. Zero-point motion and the entropy of vibrations are left out.", "The remaining notes are on the crystal's structure and ground state.", "The crystal lies 34 meV per atom above another structure of this formula, one from our own calculations in space group P6_3/mmc."]}, "run_times": {"this_property": ["Choice of a supercell: 3 s on 16 vCPUs (Intel Xeon).", "r²SCAN single point, 9 runs: from 10 s (8 atoms, 1,152 k-points) to 3.9 min (48 atoms, 192 k-points) on 16 vCPUs (Intel Xeon), summing to 13 min.", "r²SCAN relaxation in a fixed cell, 9 runs (48 atoms, 3×3×3 k-mesh): from 46 s to 1.9 min (both of those: 5 steps) on 16 vCPUs, summing to 11 min.", "Together these used 6.5 vCPU-hours.", "Its runs, timed or not, include those on the perfect crystal, but not any shared ones behind its elements' energies and its competing phases."]}}